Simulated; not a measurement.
{"formula": "Ir", "space_group": "Fm-3m", "property": "the elastic constants, and the bulk, shear and Young's moduli", "method": {"name": "small strains, starting from the crystal as relaxed in LAK", "program": "VASP 6.6.1", "run_in": "LAK", "as_run": ["VASP strained the relaxed crystal, in LAK."], "in_general": "The cell is strained slightly along each independent direction, its atoms are relaxed, and the elastic constants are read from the stresses, in the ground state's own method and magnetic order. The moduli are Hill's means for a dense polycrystal at 0 K. They say how a perfect crystal gives at first, and nothing of when it yields or breaks. Our DFT code, VASP or ABINIT gives the forces and stresses, and our own scripts fit the constants to them. Outside our DFT code they also relax the atoms, and they correct VASP's stress for its cutoff."}, "notes": ["VASP strained the relaxed crystal, in LAK."], "values": {"bulk_modulus_in_GPa": 333, "shear_modulus_in_GPa": 223, "Young's_modulus_in_GPa": 547}, "structure": {"cell": {"a": 3.875}, "sites": [["Ir", "4a", 0, 0, 0]], "relaxed_in": "LAK", "starting_structure": "a measured one from the Crystallography Open Database"}, "notes_on_the_results": {"notes": ["Elastic constants in GPa (atoms relaxed under strains of about 2%): C₁₁ = 577, C₁₂ = 212, C₄₄ = 255.", "A polycrystal, by Hill's mean: bulk modulus 333 GPa, shear modulus 223 GPa, Young's modulus 547 GPa, Poisson's ratio 0.23."]}, "run_times": {"this_calculation": ["The learned potential PET-OMat, finite-difference Hessian to precondition DFT's relaxation, 2 runs (1 atom): 1 s each on 4 vCPUs (AMD EPYC).", "VASP, LAK relaxation in a fixed cell for the elastic constants, 2 runs (1 atom, 30×30×30 k-mesh, 1 step): 2.4 to 2.9 min each on 16 vCPUs.", "Together these used 84 vCPU-minutes."]}}